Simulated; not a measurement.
{"formula": "Cd4TeSe3", "space_group": "R3m", "property": "dielectric response", "method": {"name": "r²SCAN perturbation theory for the field, and r²SCAN+rVV10 finite displacements for the vibrations, at 0 K", "program": "dft", "known_error": "In our tests against measurements, in r²SCAN, electronic permittivities of main-group and closed-shell compounds were typically 4% too high (65 crystals), and static ones under 20 were 4% off (85, mostly measured at room temperature)."}, "notes": ["In our tests on crystals that have gaps under 1.5 eV and no Pb or Bi, the electronic permittivity was up to 40% off.", "The indices and the reflectance, at normal incidence, hold well below the gap and above the vibrations, and the polarisability is by Clausius and Mossotti's relation. A single permittivity is a mean over directions, and the single index and the reflectance follow from the mean electronic permittivity. The principal indices are listed lowest first, and the birefringence is their spread.", "Tensors have x along a and y in the plane of a and b, and a Born tensor is that of the atom at its site's listed position, with a row for each direction of the field. An element's sites are numbered in the structure's order.", "The listed frequencies are harmonic, at Γ and transverse, with each degenerate set given once. Stability away from Γ wasn't calculated.", "The static permittivity is for a cell that keeps its shape, so it leaves out any part from a piezoelectric strain.", "The remaining notes are on the crystal's structure and ground state.", "The ground state's two gaps alone don't show whether spin–orbit coupling has inverted the bands.", "With spin–orbit coupling a gap in r²SCAN+rVV10 is usually too narrow, unless the bands are inverted, so it needn't be nearer the real one than the gap without."], "caution": "Some of these results are doubtful; see the notes after them.", "structure": {"cell": {"a": 4.388, "c": 42.991}, "sites": [["Cd", "3a", 0, 0, 0], ["Cd", "3a", 0, 0, 0.2419], ["Cd", "3a", 0, 0, 0.4943], ["Cd", "3a", 0, 0, 0.747], ["Te", "3a", 0, 0, 0.3074], ["Se", "3a", 0, 0, 0.0612], ["Se", "3a", 0, 0, 0.5559], ["Se", "3a", 0, 0, 0.8085]], "relaxed_in": "r²SCAN+rVV10", "starting_structure": "a calculated one from the Alexandria database"}, "values": {"static_permittivity": 10.3, "electronic_permittivity": 6.95, "ionic_permittivity": 3.34, "refractive_index": 2.64, "principal_refractive_indices": [2.624, 2.642, 2.642], "birefringence": 0.018, "reflectance_below_the_gap": 0.202, "electronic_polarisability_Å3_per_formula_unit": 37.9, "static_permittivity_tensor": [[10.4, 0, 0], [0, 10.4, 0], [0, 0, 10.2]], "electronic_permittivity_tensor": [[6.98, 0, 0], [0, 6.98, 0], [0, 0, 6.89]], "born_charges_e": [{"site": "Cd1", "mean": 2.13, "tensor": [[2.11, 0, 0], [0, 2.11, 0], [0, 0, 2.16]]}, {"site": "Cd2", "mean": 2.23, "tensor": [[2.25, 0, 0], [0, 2.25, 0], [0, 0, 2.17]]}, {"site": "Cd3", "mean": 2.3, "tensor": [[2.29, 0, 0], [0, 2.29, 0], [0, 0, 2.32]]}, {"site": "Cd4", "mean": 2.31, "tensor": [[2.3, 0, 0], [0, 2.3, 0], [0, 0, 2.34]]}, {"site": "Te", "mean": -2.01, "tensor": [[-2.0, 0, 0], [0, -2.0, 0], [0, 0, -2.04]]}, {"site": "Se1", "mean": -2.32, "tensor": [[-2.32, 0, 0], [0, -2.32, 0], [0, 0, -2.31]]}, {"site": "Se2", "mean": -2.32, "tensor": [[-2.33, 0, 0], [0, -2.33, 0], [0, 0, -2.3]]}, {"site": "Se3", "mean": -2.32, "tensor": [[-2.3, 0, 0], [0, -2.3, 0], [0, 0, -2.34]]}], "infrared_active_frequencies_cm-1": [23, 27, 31, 78, 83, 120, 153, 154, 162, 165, 168, 175, 191, 198], "permittivity_that_each_adds": [0.0, 0.0, 0.0, 0.0, 0.01, 0.02, 0.72, 0.62, 1.48, 0.03, 0.02, 0.44, 0.0, 0.0], "other_optical_frequencies_cm-1": [], "highest_polar_longitudinal_frequency_cm-1": 201}, "ground_state": {"method": "r²SCAN+rVV10", "program": "dft", "energy_above_hull_meV_per_atom": 14, "magnetic_order": "none"}, "notes_on_the_results": {"notes": ["The least direct gap is only 0.48 eV in r²SCAN, whose gaps are usually too narrow, so the electronic permittivity and the figures that follow from it may be too large. In our tests r²SCAN's ε∞ was 7% above measurement in GaAs, but 29% in Cu₂O, whose band edge has d states.", "Of the 3.34 that the ions add to the mean permittivity, 1.48 comes from the vibration at 162 cm⁻¹ (kinetic energy 59% Se and 40% Cd), 0.72 from that at 153 cm⁻¹ (51% Cd and 48% Te) and 0.62 from that at 154 cm⁻¹ (47% Te, 42% Cd and 11% Se). The polar vibrations' mean frequency, weighted by what each adds and taken over inverse squares, is 160 cm⁻¹. That leaves out those under 153 cm⁻¹, which together add only 0.04.", "The lowest optical vibration's kinetic energy is 56% Cd, 28% Te and 16% Se, and the highest one's 64% Se and 36% Cd.", "Spin–orbit coupling more than halves the gap in r²SCAN+rVV10, so these values, which leave it out, may be far off.", "The remaining notes are on the crystal's structure and ground state.", "Another structure of this formula, one from the Materials Project in space group Pmm2, lies 6 meV per atom below the crystal.", "In r²SCAN+rVV10, a gap as narrow as this crystal's is often half the real one, or less."]}, "run_times": {"this_property": ["r²SCAN+rVV10 finite-difference Γ-point phonons with their ground state (8 atoms, 196 k-points): 91 s on 16 vCPUs (AMD EPYC).", "r²SCAN DFPT permittivity and Born charges with their ground state (8 atoms, 196 k-points, 196-point k-mesh for the density and further k-points of its own for the field's response): 56 s on 16 vCPUs (AMD EPYC).", "Together these used 39 vCPU-minutes."]}}